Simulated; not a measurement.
{"formula": "Ti4Ni3Ga", "space_group": "R-3m", "property": "Bader charges", "method": {"name": "r²SCAN, with Bader's analysis of the density", "program": "our DFT code", "known_error": "In our tests on over 100 crystals, our DFT code's and VASP's mean charges of an element differed by 0.01 e in the median, and by about 0.3 e at most, in perchlorates, where our DFT code's match a calculation with all the electrons."}, "notes": ["Sites are numbered by element in the order of the structure's list, and are given only where an element's atoms differ by 0.05 e or more.", "A Bader charge is not an oxidation state: in a salt it's usually smaller, and in an alloy it also counts how the atoms share the space.", "Our own script averages the atoms' charges, and gives any maximum of the density on a bond between two like atoms of a non-metal or metalloid to those atoms.", "Electrons between the atoms, as in an electride, count as an atom's unless the density has a maximum there.", "The remaining notes are on the crystal's structure and ground state.", "r²SCAN can give a metal moments that are too large, or that the real one lacks, and can choose the wrong order."], "values": {"mean_charges_e": {"Ti": 1.24, "Ni": -1.36, "Ga": -0.86}, "charges_of_unlike_sites_e": {"Ti1": 1.29, "Ti2": 1.18, "Ni1": -1.56, "Ni2": -1.26}, "mean_basin_volumes_Å3": {"Ti": 10.7, "Ni": 17.3, "Ga": 17.4}}, "structure": {"cell": {"a": 4.302, "c": 20.944}, "sites": [["Ti", "6c", 0, 0, 0.1171], ["Ti", "6c", 0, 0, 0.3686], ["Ni", "3a", 0, 0, 0], ["Ni", "6c", 0, 0, 0.2359], ["Ga", "3b", 0, 0, 0.5]], "relaxed_in": "r²SCAN", "starting_structure": "a calculated one from the Alexandria database"}, "ground_state": {"method": "r²SCAN", "program": "our DFT code", "energy_above_hull_meV_per_atom": 70, "magnetic_order": "antiferromagnetic"}, "run_times": {"this_property": ["Our DFT code, r²SCAN single point with Bader charges (16 atoms, 432 k-points, spin-polarised): 38 s on 16 vCPUs (AMD EPYC)."]}}